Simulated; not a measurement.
{"formula": "C11H10BF2IN2", "space_group": "P-1", "property": "electric field gradients and quadrupole couplings", "method": {"name": "r²SCAN+rVV10", "program": "dft", "known_error": "In our tests on 74 crystals, 83 quadrupole couplings of various elements lay typically 10% from the measured ones, and within 25% four times in five, though small ones can be far off."}, "notes": ["The gradients are for atoms at rest. Vzz is the tensor's principal value of largest size. A coupling is the size of eQVzz/h, for the isotope's tabulated quadrupole moment Q (Stone, IAEA, INDC(NDS)-0833, 2021). A site's number counts its element's sites in the structure's order.", "Spin–orbit coupling is left out, which can move the gradients at and beside I. In our tests it moved some heavy elements' by next to nothing, and Bi's in Bi₂Se₃ by over half.", "Our tests had no ²H, and no ¹⁴N in a molecule. Where water or a CH₃, NH₃ or NH₄ group turns, a measured coupling is an average, and can be far smaller."], "caution": "Some of these results are doubtful; see the notes after them.", "values": {"sites": {"C1": {"Vzz_1e21_V_per_m2": -2.49, "asymmetry": 0.55}, "C2": {"Vzz_1e21_V_per_m2": 2.39, "asymmetry": 0.78}, "C3": {"Vzz_1e21_V_per_m2": 2.09, "asymmetry": 0.23}, "C4": {"Vzz_1e21_V_per_m2": -1.94, "asymmetry": 0.41}, "C5": {"Vzz_1e21_V_per_m2": 4.04, "asymmetry": 0.12}, "C6": {"Vzz_1e21_V_per_m2": -2.12, "asymmetry": 0.34}, "C7": {"Vzz_1e21_V_per_m2": 2.97, "asymmetry": 0.91}, "C8": {"Vzz_1e21_V_per_m2": 0.88, "asymmetry": 0.49}, "C9": {"Vzz_1e21_V_per_m2": 0.87, "asymmetry": 0.28}, "C10": {"Vzz_1e21_V_per_m2": 3.13, "asymmetry": 0.29}, "C11": {"Vzz_1e21_V_per_m2": 1.39, "asymmetry": 0.46}, "H1": {"Vzz_1e21_V_per_m2": 2.82, "asymmetry": 0.09, "isotope": "2H", "quadrupole_coupling_size_MHz": 0.195, "highest_NQR_line_MHz": 0.15}, "H2": {"Vzz_1e21_V_per_m2": 2.94, "asymmetry": 0.06, "isotope": "2H", "quadrupole_coupling_size_MHz": 0.203, "highest_NQR_line_MHz": 0.156}, "H3": {"Vzz_1e21_V_per_m2": 2.86, "asymmetry": 0.06, "isotope": "2H", "quadrupole_coupling_size_MHz": 0.198, "highest_NQR_line_MHz": 0.151}, "H4": {"Vzz_1e21_V_per_m2": 2.71, "asymmetry": 0.03, "isotope": "2H", "quadrupole_coupling_size_MHz": 0.187, "highest_NQR_line_MHz": 0.142}, "H5": {"Vzz_1e21_V_per_m2": 2.7, "asymmetry": 0.03, "isotope": "2H", "quadrupole_coupling_size_MHz": 0.187, "highest_NQR_line_MHz": 0.142}, "H6": {"Vzz_1e21_V_per_m2": 2.99, "asymmetry": 0.08, "isotope": "2H", "quadrupole_coupling_size_MHz": 0.207, "highest_NQR_line_MHz": 0.159}, "H7": {"Vzz_1e21_V_per_m2": 2.8, "asymmetry": 0.03, "isotope": "2H", "quadrupole_coupling_size_MHz": 0.193, "highest_NQR_line_MHz": 0.146}, "H8": {"Vzz_1e21_V_per_m2": 2.78, "asymmetry": 0.04, "isotope": "2H", "quadrupole_coupling_size_MHz": 0.192, "highest_NQR_line_MHz": 0.146}, "H9": {"Vzz_1e21_V_per_m2": 2.76, "asymmetry": 0.02, "isotope": "2H", "quadrupole_coupling_size_MHz": 0.191, "highest_NQR_line_MHz": 0.144}, "H10": {"Vzz_1e21_V_per_m2": 2.82, "asymmetry": 0.03, "isotope": "2H", "quadrupole_coupling_size_MHz": 0.195, "highest_NQR_line_MHz": 0.148}, "B": {"Vzz_1e21_V_per_m2": 0.22, "asymmetry": 0.91, "isotope": "11B", "quadrupole_coupling_size_MHz": 0.217, "highest_NQR_line_MHz": 0.123}, "N1": {"Vzz_1e21_V_per_m2": 3.68, "asymmetry": 0.42, "isotope": "14N", "quadrupole_coupling_size_MHz": 1.82, "highest_NQR_line_MHz": 1.55}, "N2": {"Vzz_1e21_V_per_m2": 4.09, "asymmetry": 0.72, "isotope": "14N", "quadrupole_coupling_size_MHz": 2.02, "highest_NQR_line_MHz": 1.88}, "I": {"Vzz_1e21_V_per_m2": 110, "asymmetry": 0.04, "Vzz_axis": "towards a neighbouring C", "isotope": "127I", "quadrupole_coupling_size_MHz": 1831, "highest_NQR_line_MHz": 549}, "F1": {"Vzz_1e21_V_per_m2": 14.9, "asymmetry": 0.05}, "F2": {"Vzz_1e21_V_per_m2": 15.0, "asymmetry": 0.07}}}, "structure": {"cell": {"a": 7.241, "b": 8.464, "c": 9.979, "alpha": 95.06, "beta": 93.26, "gamma": 113.36}, "sites": [["C", "2i", 0.0104, 0.1853, 0.3082], ["C", "2i", 0.021, 0.7294, 0.7993], ["C", "2i", 0.0642, 0.448, 0.2427], ["C", "2i", 0.149, 0.4674, 0.3762], ["C", "2i", 0.2597, 0.6172, 0.465], ["C", "2i", 0.3417, 0.6085, 0.59], ["C", "2i", 0.4193, 0.4821, 0.7561], ["C", "2i", 0.4239, 0.3427, 0.8342], ["C", "2i", 0.477, 0.0681, 0.3116], ["C", "2i", 0.4628, 0.7436, 0.693], ["C", "2i", 0.489, 0.3373, 0.2045], ["H", "2i", 0.0347, 0.9515, 0.6854], ["H", "2i", 0.0664, 0.5517, 0.1863], ["H", "2i", 0.2814, 0.7418, 0.4334], ["H", "2i", 0.279, 0.279, 0.8757], ["H", "2i", 0.3164, 0.0041, 0.3255], ["H", "2i", 0.3955, 0.2754, 0.111], ["H", "2i", 0.4473, 0.2428, 0.7697], ["H", "2i", 0.4366, 0.9581, 0.6066], ["H", "2i", 0.5035, 0.0092, 0.2166], ["H", "2i", 0.4563, 0.6047, 0.0827], ["B", "2i", 0.1752, 0.2708, 0.5568], ["N", "2i", 0.1129, 0.3048, 0.414], ["N", "2i", 0.3177, 0.4496, 0.6327], ["I", "2i", 0.1672, 0.8467, 0.9889], ["F", "2i", 0.0048, 0.1989, 0.6277], ["F", "2i", 0.2694, 0.1563, 0.5464]], "relaxed_in": "r²SCAN+rVV10", "starting_structure": "a measured one from the Crystallography Open Database"}, "ground_state": {"method": "r²SCAN+rVV10", "program": "dft", "energy_above_hull_meV_per_atom": 215, "magnetic_order": "none"}, "notes_on_the_results": {"notes": ["By Löwdin's projections, I's p orbital along the axis of Vzz holds 1.09 electrons, and the two across it 1.95 each on average. These counts move charge from anions to cations, so they compare only between sites with like neighbours, and to about 0.03 electron. In our tests such counts followed large changes of a gradient, but not always those of about 10%.", "Where the asymmetry is near 1, Vzz's sign and axis say little.", "The remaining notes are on the crystal's structure and ground state.", "Its volume ends 5% smaller than in the measured structure from which it began. The calculation leaves out thermal and zero-point expansion.", "In our tests on crystals of molecules, so narrow a gap in r²SCAN+rVV10 was typically 25 to 40% narrower than HSE06's, which may itself be too narrow."]}, "run_times": {"this_property": ["r²SCAN+rVV10 single point with electric field gradients (54 atoms, 75 k-points): 25 s on 16 vCPUs (AMD EPYC).", "r²SCAN+rVV10 single point (54 atoms, 75 k-points): 43 s on 16 vCPUs (Intel Xeon).", "Together these used 18 vCPU-minutes."]}}